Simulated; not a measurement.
{"property": "binding energies and charge levels of a defect pair", "host": "β-Si₃N₄", "formula": "Si3N4", "space_group": "P6_3/m", "defect": "C on a site of Si next to Mg on a site of Si", "symbol": "C_Si–Mg_Si", "method": "The defects' values and the gaps are calculated by DFT, and not measured. The main ones are the hybrid HSE06's, with PBE0's and r²SCAN's beside them where those were obtained. The program is the DFT code (and for some runs version 0.2.0), a plane-wave PAW code, at 420 eV, with one mean-value k-point in each supercell. In every functional the cell is held at r²SCAN's lattice, and the host's sites and the distances between them are r²SCAN's. At each charge r²SCAN relaxed many starts in the small cell (sites, bonds made or broken, spins and random moves), and the best of those in the main cell. HSE06 then relaxed the best few at the charges that might be stable, with further starts where a carrier might settle on one atom. PBE0, whose gap is wider, relaxed HSE06's lowest states again. Charged cells have Kumagai and Oba's correction (Phys. Rev. B 89, 195205), by our own code, with the static permittivity. Band edges are the perfect crystal's in the same functional, a hybrid's from a coarse mesh plus r²SCAN's change to a fine one, and they aren't shifted to the measured gap. As a check of the size, r²SCAN's lowest structures were relaxed again in the large cell. There is no spin–orbit coupling, dispersion term or vibrational energy. Each run's spin is collinear and fixed. Open shells with no net spin were tried only on dangling bonds in a covalent crystal, or where some moments had turned over by themselves. Holes on separate anions were mostly tried only with parallel spins, so their net spin is undecided.", "known_error": "Against 60 measured levels of pairs, most of them in Si and none a deep one in an oxide, this method's HSE06 missed by 0.09 eV on average and by at most 0.42, so close levels or spins may be in the wrong order, and 14 of the 60 came out metastable or at or beyond a band's edge. Against 18 measured binding energies HSE06 missed by 0.21 eV on average and by at most 0.74, nearly always binding too strongly. Other functionals' values weren't checked against measurements. Levels in wide-gap oxides and nitrides are probably less sure, since they move with the share of exact exchange. The large cell moved about 95% of r²SCAN's levels and bindings by 0.09 eV or less, though it tends to move a layered host's further. Searching 61 defects again, with three times the random moves, found a lower state in HSE06 for 5 of them, by 0.2 to 0.5 eV, and at 7 of 183 stable charges.", "definitions": "The two parts are nearest neighbours of their kinds of site, and an interstitial lies beside its partner or on an atom beside it. A binding energy is the separate parts' energy less the pair's, so it's positive where they attract. At a fixed charge the parts share it in the cheapest way that their counted states allow, which may leave a hole (h⁺) or an electron (e⁻) to the crystal. At a given Fermi level each has its own stable charge, and electrons come and go at that level. A neutral defect is the lowest of its neutral state and its charged ones with their carriers given to the crystal, at the band's edge or self-trapped. Each charge has the lowest sites, shape and spin that were found for it, so a level may join states on unlike sites. Levels are thermodynamic. Stable charges, structures and unlabelled values are HSE06's. A level at or just beyond an edge is of a localised state, and may lie inside the real gap, above all where HSE06's is too narrow. Another functional's values are for the same charges, from its own valence band, and may lie outside its own gap. They're left out where no such state was obtained in it, or its lowest isn't counted. A state isn't counted if a carrier has over 30% of its weight spread on the far half of the atoms, so shallow, hydrogen-like levels are missing, and such a donor or acceptor shows as charged across the gap. Nor is one in which the host breaks down at an extreme charge, by joining its anions with more holes than the parts bring or by further atoms leaving their sites, though most that have a milder charge's shape do count, as do most pairs with v_O at +2. Such states weren't searched in full. A state's energy is its cell's less the perfect cell's, with its electrons exchanged at the valence band's top and no reservoir for its atoms. Its nearest atoms are in Å from its middle. An atom's moment is the spin in its share of the cell, which can be a neighbour's dangling bond's. A small v is a vacancy.", "notes_with_values_in_HSE06_unless_they_name_another_method": ["Some of these results are doubtful; see the notes after them."], "band_gap_eV": {"HSE06": 5.78, "PBE0": 6.54, "r2SCAN": 4.99}, "binding_energies": {"at_fixed_charge": [{"reaction": "C_Si(+1) + Mg_Si(0) → C_Si–Mg_Si(+1)", "binding_eV": {"HSE06": 2.88, "PBE0": 2.89, "r2SCAN": 2.14, "r2SCAN_in_the_large_cell": 2.2}}, {"reaction": "C_Si(0) + Mg_Si(0) → C_Si–Mg_Si(0)", "binding_eV": {"HSE06": 2.75, "PBE0": 2.76, "r2SCAN": 2.11, "r2SCAN_in_the_large_cell": 2.17}}, {"reaction": "C_Si(0) + Mg_Si(-1) → C_Si–Mg_Si(-1)", "binding_eV": {"HSE06": 1.24, "PBE0": 1.24, "r2SCAN": 1.26, "r2SCAN_in_the_large_cell": 1.27}}, {"reaction": "C_Si(0) + Mg_Si(-2) → C_Si–Mg_Si(-2)", "binding_eV": {"HSE06": 0.46, "PBE0": 0.46, "r2SCAN": 0.51, "r2SCAN_in_the_large_cell": 0.5}}, {"reaction": "C_Si(-2) + Mg_Si(-2) → C_Si–Mg_Si(-4)", "binding_eV": {"HSE06": -1.02, "PBE0": -1.02, "r2SCAN": -1.0, "r2SCAN_in_the_large_cell": -0.91}}], "by_fermi_level_in_HSE06": [{"fermi_level": "the valence band's top", "reaction": "C_Si(+1) + Mg_Si(0) → C_Si–Mg_Si(+1)", "binding_eV": {"HSE06": 2.88}}, {"fermi_level": "mid-gap", "reaction": "C_Si(0) + Mg_Si(-2) → C_Si–Mg_Si(-2)", "binding_eV": {"HSE06": 0.46}}, {"fermi_level": "the conduction band's bottom", "reaction": "C_Si(-4) + Mg_Si(-2) → C_Si–Mg_Si(-4) + 2 e⁻", "binding_eV": {"HSE06": -1.77}}], "between_neutral_defects_in_HSE06": {"binding_eV": {"HSE06": 2.75}, "with_their_carriers_in_the_crystal": []}, "further_apart_in_r2SCAN": {"charge": -2, "about": "Some pairings beyond nearest neighbours, on the nearest pair's kinds of site, each relaxed once at its spin, with no search. A negative energy means that it's bound more strongly.", "pairings": [{"sites_apart_Å": 3.89, "energy_above_the_nearest_pair_eV": {"r2SCAN": 0.64}}]}}, "stable_charges_in_HSE06": [1, 0, -1, -2, -4], "charge_transition_levels": [{"transition": "(+1/0)", "above_valence_band_eV": {"HSE06": 0.58, "PBE0": 0.96, "r2SCAN": 0.01, "r2SCAN_in_the_large_cell": 0.01}, "below_conduction_band_in_HSE06_eV": 5.19}, {"transition": "(0/-1)", "above_valence_band_eV": {"HSE06": 2.04, "PBE0": 2.42, "r2SCAN": 1.12, "r2SCAN_in_the_large_cell": 1.14}, "below_conduction_band_in_HSE06_eV": 3.73}, {"transition": "(-1/-2)", "above_valence_band_eV": {"HSE06": 2.2, "PBE0": 2.58, "r2SCAN": 1.66, "r2SCAN_in_the_large_cell": 1.69}, "below_conduction_band_in_HSE06_eV": 3.58}, {"transition": "(-2/-4)", "above_valence_band_eV": {"HSE06": 4.99, "PBE0": 5.38, "r2SCAN": 4.35, "r2SCAN_in_the_large_cell": 4.31}, "below_conduction_band_in_HSE06_eV": 0.78}], "levels_of_metastable_charges_between": [{"transition": "(-2/-3)", "above_valence_band_eV": {"HSE06": 5.01, "PBE0": 5.39, "r2SCAN": 4.34, "r2SCAN_in_the_large_cell": 4.29}, "below_conduction_band_in_HSE06_eV": 0.76}, {"transition": "(-3/-4)", "above_valence_band_eV": {"HSE06": 4.98, "PBE0": 5.37, "r2SCAN": 4.37, "r2SCAN_in_the_large_cell": 4.32}, "below_conduction_band_in_HSE06_eV": 0.8}], "parts_alone": {"C_Si": {"stable_charges_in_HSE06": [1, 0, -2, -4], "charge_transition_levels": [{"transition": "(+1/0)", "above_valence_band_eV": {"HSE06": 0.44, "PBE0": 0.82, "r2SCAN": -0.01, "r2SCAN_in_the_large_cell": -0.01}, "below_conduction_band_in_HSE06_eV": 5.33}, {"transition": "(0/-2)", "above_valence_band_eV": {"HSE06": 4.26, "PBE0": 4.64, "r2SCAN": 3.59, "r2SCAN_in_the_large_cell": 3.6}, "below_conduction_band_in_HSE06_eV": 1.52}, {"transition": "(-2/-4)", "above_valence_band_eV": {"HSE06": 5.4, "PBE0": 5.79, "r2SCAN": 4.72, "r2SCAN_in_the_large_cell": 4.73}, "below_conduction_band_in_HSE06_eV": 0.38}], "levels_of_metastable_charges_between": [{"transition": "(0/-1)", "above_valence_band_eV": {"HSE06": 4.32, "PBE0": 4.7, "r2SCAN": 3.55, "r2SCAN_in_the_large_cell": 3.55}, "below_conduction_band_in_HSE06_eV": 1.46}, {"transition": "(-1/-2)", "above_valence_band_eV": {"HSE06": 4.2, "PBE0": 4.59, "r2SCAN": 3.63, "r2SCAN_in_the_large_cell": 3.65}, "below_conduction_band_in_HSE06_eV": 1.58}, {"transition": "(-2/-3)", "above_valence_band_eV": {"HSE06": 5.41, "PBE0": 5.8, "r2SCAN": 4.66, "r2SCAN_in_the_large_cell": 4.7}, "below_conduction_band_in_HSE06_eV": 0.36}, {"transition": "(-3/-4)", "above_valence_band_eV": {"HSE06": 5.39, "PBE0": 5.77, "r2SCAN": 4.77, "r2SCAN_in_the_large_cell": 4.75}, "below_conduction_band_in_HSE06_eV": 0.39}]}, "Mg_Si": {"stable_charges_in_HSE06": [0, -1, -2], "charge_transition_levels": [{"transition": "(0/-1)", "above_valence_band_eV": {"HSE06": 0.54, "PBE0": 0.91, "r2SCAN": 0.28, "r2SCAN_in_the_large_cell": 0.25}, "below_conduction_band_in_HSE06_eV": 5.24}, {"transition": "(-1/-2)", "above_valence_band_eV": {"HSE06": 1.41, "PBE0": 1.79, "r2SCAN": 0.91, "r2SCAN_in_the_large_cell": 0.92}, "below_conduction_band_in_HSE06_eV": 4.37}]}}, "states": [{"method": "HSE06", "charge": 2, "stable_for_fermi_levels_eV": null, "net_spin_μB": 2, "structure": "One C lies 0.78 Å from a 4-fold site of Si, with 3 N at 1.32 to 1.40 Å. One Mg lies on a 4-fold site of Si, with 4 N at 1.92 to 2.15 Å. Those two atoms are 2.92 Å apart. Of the host's other atoms, these have drawn together: N–N from 2.91 to 1.38 Å. Its largest moments, in μB, are 0.73 on N, 0.56 on N and 0.26 on N.", "energy_eV": {"HSE06": -894.095}, "of_which_Kumagai_Oba_correction_eV": 0.629}, {"method": "HSE06", "charge": 1, "stable_for_fermi_levels_eV": [0.0, 0.58], "net_spin_μB": 1, "structure": "One C lies 0.77 Å from a 4-fold site of Si, with 3 N at 1.32 to 1.40 Å. One Mg lies on a 4-fold site of Si, with 4 N at 1.92 to 2.21 Å. Those two atoms are 2.95 Å apart. Of the host's other atoms, these have drawn together: N–N from 2.91 to 1.38 Å. Its largest moments, in μB, are 0.55 on N and 0.28 on N.", "energy_eV": {"HSE06": -894.326}, "of_which_Kumagai_Oba_correction_eV": 0.132, "nearest_atoms": ["C -0.33 0.14 1.43", "Mg 0.33 -0.14 -1.43", "N 0.00 0.76 0.32", "N -1.03 -1.08 1.38", "N 0.02 0.68 2.68", "N -1.12 -1.38 -1.58", "N 0.39 0.79 -3.14", "N 1.99 -1.48 -0.83", "N 2.03 -1.51 0.55"], "next_state_found": {"method": "HSE06", "higher_by_eV": {"HSE06": 0.43}, "net_spin_μB": 1, "structure": "One C lies 0.79 Å from a 4-fold site of Si, with 3 N at 1.31 to 1.40 Å. One Mg lies on a 4-fold site of Si, with 4 N at 1.93 to 2.04 Å. Those two atoms are 2.90 Å apart. Of the host's other atoms, these have drawn together: N–N from 2.91 to 1.55 Å. Its largest moments, in μB, are 0.73 on N."}}, {"method": "HSE06", "charge": 0, "stable_for_fermi_levels_eV": [0.58, 2.04], "net_spin_μB": 0, "structure": "One C lies 0.79 Å from a 4-fold site of Si, with 3 N at 1.31 to 1.41 Å. One Mg lies on a 4-fold site of Si, with 4 N at 1.93 to 2.08 Å. Those two atoms are 2.94 Å apart. Of the host's other atoms, these have drawn together: N–N from 2.91 to 1.55 Å.", "energy_eV": {"HSE06": -893.745}, "of_which_Kumagai_Oba_correction_eV": 0, "nearest_atoms": ["C -0.35 0.15 1.42", "Mg 0.35 -0.15 -1.42", "N -0.05 0.79 0.31", "N -1.07 -1.05 1.37", "N 0.01 0.70 2.67", "N -1.16 -1.34 -1.59", "N 0.38 0.80 -3.14", "N 1.93 -1.42 -0.92", "N 1.95 -1.44 0.62"], "next_state_found": {"method": "HSE06", "higher_by_eV": {"HSE06": 1.3}, "net_spin_μB": 2, "structure": "One C lies 0.77 Å from a 4-fold site of Si, with 3 N at 1.31 to 1.41 Å. One Mg lies on a 4-fold site of Si, with 4 N at 1.92 to 2.02 Å. Those two atoms are 2.96 Å apart. Its largest moments, in μB, are 1.06 on N and 0.59 on N."}}, {"method": "HSE06", "charge": -1, "stable_for_fermi_levels_eV": [2.04, 2.2], "net_spin_μB": 1, "structure": "One C lies 0.78 Å from a 4-fold site of Si, with 3 N at 1.31 to 1.41 Å. One Mg lies on a 4-fold site of Si, with 4 N at 1.94 to 2.02 Å. Those two atoms are 2.95 Å apart. Its largest moments, in μB, are 0.65 on N and 0.24 on N.", "energy_eV": {"HSE06": -891.704}, "of_which_Kumagai_Oba_correction_eV": 0.271, "nearest_atoms": ["C -0.35 0.16 1.42", "Mg 0.35 -0.16 -1.42", "N -0.06 0.80 0.32", "N -1.09 -1.03 1.38", "N 0.00 0.71 2.68", "N -1.19 -1.32 -1.58", "N 1.89 -1.39 -1.38", "N 0.36 0.82 -3.14", "N 1.82 -1.35 1.22"], "next_state_found": {"method": "HSE06", "higher_by_eV": {"HSE06": 2.5}, "net_spin_μB": 1, "structure": "One C lies 0.61 Å from a 4-fold site of Si, with 3 N at 1.37 to 1.48 Å. One Mg lies on a 4-fold site of Si, with 4 N at 1.94 to 2.08 Å. Those two atoms are 2.90 Å apart. Of the host's other atoms, these have drawn together: N–N from 2.91 to 1.54 Å. Its largest moments, in μB, are 0.59 on C."}}, {"method": "HSE06", "charge": -2, "stable_for_fermi_levels_eV": [2.2, 4.99], "net_spin_μB": 0, "structure": "One C lies 0.75 Å from a 4-fold site of Si, with 3 N at 1.31 to 1.42 Å. One Mg lies on a 4-fold site of Si, with 4 N at 1.94 to 2.03 Å. Those two atoms are 2.95 Å apart.", "energy_eV": {"HSE06": -889.507}, "of_which_Kumagai_Oba_correction_eV": 0.93, "nearest_atoms": ["C -0.35 0.16 1.42", "Mg 0.35 -0.16 -1.42", "N -0.07 0.81 0.31", "N -1.13 -1.01 1.38", "N -0.02 0.72 2.68", "N 1.85 -1.37 -1.61", "N -1.23 -1.28 -1.58", "N 0.31 0.83 -3.15"], "next_state_found": {"method": "HSE06", "higher_by_eV": {"HSE06": 0.15}, "net_spin_μB": 0, "structure": "One C lies 0.58 Å from a 4-fold site of Si, with 3 N at 1.32 to 1.46 Å. One Mg lies on a 4-fold site of Si, with 4 N at 1.93 to 2.04 Å. Those two atoms are 3.03 Å apart."}}, {"method": "HSE06", "charge": -3, "stable_for_fermi_levels_eV": null, "net_spin_μB": 1, "structure": "One C lies 0.63 Å from a 4-fold site of Si, with 3 N at 1.38 to 1.46 Å. One Mg lies on a 4-fold site of Si, with 4 N at 1.94 to 2.01 Å. Those two atoms are 3.05 Å apart. Its largest moments, in μB, are 0.59 on C.", "energy_eV": {"HSE06": -884.495}, "of_which_Kumagai_Oba_correction_eV": 2.075}, {"method": "HSE06", "charge": -4, "stable_for_fermi_levels_eV": [4.99, 5.78], "net_spin_μB": 0, "structure": "One C lies between the sites, with 2 N at 1.30 to 1.43 Å and 1 Si at 1.95 Å. One Mg lies on a 4-fold site of Si, with 4 N at 1.93 to 1.99 Å. A 4-fold site of Si is empty, 1.14 Å from the C and 2.84 Å from the Mg. Those two atoms are 3.13 Å apart. Of the host's other atoms, these have drawn together: N–Si from 3.11 to 1.98 Å.", "energy_eV": {"HSE06": -879.519}, "of_which_Kumagai_Oba_correction_eV": 3.328, "nearest_atoms": ["C 0.71 -0.04 -1.03", "Mg -1.35 -0.69 1.23", "N -0.44 -0.36 -0.50", "N 1.92 -0.38 -0.34", "N 0.66 1.74 1.42", "N -0.58 -0.30 2.96", "Si 0.77 0.68 -2.84", "N -3.21 0.00 1.24", "N -1.80 -2.63 1.24", "N 1.27 2.08 -1.97"], "next_state_found": {"method": "HSE06", "higher_by_eV": {"HSE06": 0.17}, "net_spin_μB": 0, "structure": "One C lies between the sites, with 3 N at 1.42 to 1.53 Å and 1 Si at 1.87 Å. One Mg lies 0.30 Å from a 4-fold site of Si, with 4 N at 1.95 to 2.03 Å. A 4-fold site of Si is empty, 1.02 Å from the C and 2.76 Å from the Mg. Those two atoms are 3.19 Å apart."}}, {"method": "HSE06", "charge": -5, "stable_for_fermi_levels_eV": null, "net_spin_μB": 1, "structure": "One C lies between the sites, with 2 N at 1.38 to 1.47 Å and 1 Si at 1.87 Å. One Mg lies on a 4-fold site of Si, with 4 N at 1.93 to 2.00 Å. A 4-fold site of Si is empty, 1.03 Å from the C and 2.85 Å from the Mg. Those two atoms are 3.11 Å apart. Of the host's other atoms, these have drawn together: N–Si from 3.11 to 1.87 Å. Its largest moments, in μB, are 0.63 on C and 0.12 on N.", "energy_eV": {"HSE06": -873.173}, "of_which_Kumagai_Oba_correction_eV": 5.191}, {"method": "HSE06", "charge": -6, "stable_for_fermi_levels_eV": null, "net_spin_μB": 0, "structure": "One C lies between the sites, with 2 N at 1.43 to 1.53 Å and 2 Si at 1.87 to 1.90 Å. One Mg lies 0.32 Å from a 4-fold site of Si, with 4 N at 1.96 to 2.03 Å. A 4-fold site of Si is empty, 1.36 Å from the C and 2.72 Å from the Mg. Those two atoms are 3.16 Å apart. Of the host's other atoms, these have drawn together: Si–N from 3.11 to 1.90 Å. Of the host's other atoms, these have drawn apart: Si–N from 1.74 to 2.43 Å.", "energy_eV": {"HSE06": -866.58}, "of_which_Kumagai_Oba_correction_eV": 7.473}], "search": {"charges_tried": [-6, -5, -4, -3, -2, -1, 0, 1, 2, 3, 4], "r2SCAN_relaxations_in_the_small_cell": 640, "r2SCAN_relaxations_in_the_main_cell": 79, "HSE06_relaxations": 36}, "host_crystal": {"lattice": "relaxed in r²SCAN", "primitive_cell_Å": ["0.0000 0.0000 -2.9056", "3.8027 -6.5865 0.0000", "-7.6055 0.0000 0.0000"], "atoms_Å": ["Si -4.0126 -3.9121 -2.1792", "Si 0.2099 -2.6744 -0.7264", "Si 1.3817 -5.4311 -0.7264", "Si -5.1844 -1.1554 -2.1792", "Si -2.2112 -1.5190 -2.1792", "Si -1.5916 -5.0676 -0.7264", "N -3.8027 -2.1955 -2.1792", "N 0.0000 -4.3910 -0.7264", "N -2.4278 -4.6168 -2.1792", "N -1.3750 -1.9697 -0.7264", "N -4.8211 -4.4109 -0.7264", "N 1.0184 -2.1756 -2.1792", "N 1.4094 -6.3806 -2.1792", "N -5.2121 -0.2059 -0.7264"], "static_permittivity_in_r2SCAN_xx_yy_zz": [7.7, 7.7, 7.7], "supercells": {"small": {"atoms": 84, "nearest_image_Å": 9.6}, "main": {"atoms": 168, "nearest_image_Å": 13.2, "matrix": [[0, 2, 1], [0, 1, -1], [-4, -1, 0]], "k_point": [0.105, -0.188, -0.292]}, "large": {"atoms": 336, "nearest_image_Å": 16.3}}}, "notes_on_the_results": {"notes_with_values_in_HSE06_unless_they_name_another_method": ["C_Si–Mg_Si(+1) has more bonds between the host's anions than at -2, so its further holes may be held by the rearranged host as much as by the defect.", "C_Si–Mg_Si(-4) has more electrons than such parts usually hold, near the conduction band, so some may be the host's own.", "C_Si–Mg_Si(-4) has a charge correction of 3.3 eV, so its energy is less sure.", "C_Si–Mg_Si(-4) fits a point charge poorly, so its correction may be off by 0.2 eV, by a rough estimate.", "C_Si(-4) is metastable: in r²SCAN the same atoms are 0.20 eV lower as another defect, which isn't counted and wasn't itself searched. There: One N lies between the sites, with 1 C at 1.28 Å, 2 Si at 1.79 to 2.11 Å and 1 N at 2.21 Å. One C lies 0.39 Å from a 3-fold site of N, with 1 N at 1.28 Å and 2 Si at 1.79 to 1.83 Å. A 4-fold site of Si is empty, 2.39 Å from the N and 1.98 Å from the C. Those two atoms are 1.28 Å apart.", "C_Si(-4) has more electrons than such parts usually hold, near the conduction band, so some may be the host's own.", "C_Si(-4) has a charge correction of 3.4 eV, so its energy is less sure.", "C_Si(+2) has a state in which atoms of the host have joined or left their sites, which isn't counted, whether the host or a guest holds the further holes. It would lie under the less positive charges for a Fermi level below 0.19 eV."]}, "run_times": ["search of many r²SCAN relaxations, four at a time, in the small cell, 14 runs (84 atoms): 531 to 1,478 s each on 16 vCPUs (AMD EPYC).", "r²SCAN relaxation, in the main cell, 81 runs: 35 to 211 s each on 8 vCPUs (AMD EPYC, Intel Xeon).", "HSE06 band edges, in the primitive cell (14 atoms): 13 s on 32 vCPUs (AMD EPYC).", "r²SCAN band edges, in the primitive cell, 2 runs (14 atoms): 4 to 16 s each on 32 vCPUs (AMD EPYC).", "HSE06 relaxation, in the main cell, 37 runs: 5 to 20 s each on one H100.", "r²SCAN relaxation, in the large cell: 35 s on 32 vCPUs (AMD EPYC).", "r²SCAN relaxation, in the large cell, 6 runs: 5 to 8 s each on one H100.", "PBE0 relaxation, in the main cell, 7 runs: 5 to 8 s each on one H100.", "PBE0 band edges, in the primitive cell (14 atoms): 11 s on 32 vCPUs (AMD EPYC)."]}